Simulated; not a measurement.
{"formula": "LaCoTeO6", "space_group": "P312", "property": "second-order optical susceptibility", "method": {"name": "r²SCAN perturbation theory to third order, for the electrons at low frequency with the ions held, on the structure from r²SCAN+U (U = 2.3 eV on Co)", "program": "The DFT code, with our own scripts for the figures over directions", "known_error": "In our tests on 17 crystals with gaps over 1.5 eV in r²SCAN, a main entry was typically 15% from the one measured with infrared light and at worst 3 times it, in NaNO₂, and small entries were far rougher."}, "notes": ["The response has local fields but no excitons, and keeps r²SCAN's own gap, which is about 2.3 eV on its k-mesh, though a mesh can miss the band edges.", "d is half of χ⁽²⁾, in Voigt's notation with x along a and z along c. Symmetry, and Kleinman's at low frequency, gives the entries that aren't listed, and all change sign in the inverted crystal.", "A powder's d is Kurtz and Perry's root mean square over orientations, which ignores phase matching. The largest d is a size, without its sign.", "Miller's ratio is the powder's d over the cube of the mean linear susceptibility.", "A direction in square brackets is a lattice vector's.", "The values leave out spin–orbit coupling.", "The remaining notes are on the crystal's structure and ground state.", "In a compound of low-spin Fe, Co or Ni without moments, the gap in r²SCAN+U can be too wide as well as too narrow."], "values": {"powder_d_pm_per_V": 2.79, "largest_d_with_pump_and_harmonic_polarised_alike_pm_per_V": 4.04, "light_polarised_for_that_d": "along [1 −1 0]", "d_pm_per_V": {"d22": 4.04}, "refractive_indices_for_light_polarised": {"across c": 2.167, "along c": 1.985}, "miller_ratio_pm_per_V": 0.068}, "structure": {"cell": {"a": 5.055, "c": 5.265}, "sites": [["La", "1a", 0, 0, 0], ["Co", "1d", "1/3", "2/3", 0.5], ["Te", "1f", "2/3", "1/3", 0.5], ["O", "6l", 0.0017, 0.3734, 0.7042]], "relaxed_in": "r²SCAN+U (U = 2.3 eV on Co)", "starting_structure": "a calculated one from the Alexandria database"}, "ground_state": {"method": "r²SCAN+U", "program": "dft", "energy_above_hull_meV_per_atom": 0, "magnetic_order": "none"}, "notes_on_the_results": {"notes": ["The third order and the refractive indices are calculated without the U, so their gap is usually narrower than the ground state's, and the electrons' response may be too large. With the U the electrons' mean linear susceptibility is 3.28, against 3.44 without it, which by Miller's rule would multiply χ⁽²⁾ by about 0.87. The tests that give the known error had no crystal that needs a U."]}, "run_times": {"this_property": ["r²SCAN DFPT Raman tensors and χ⁽²⁾ with their ground state (9 atoms, 3×3×3 k-mesh, 4×4×4 k-mesh for the density and further k-points of its own for the field's response): 54 s on 16 vCPUs (Intel Xeon)."]}}